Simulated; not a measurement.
{"material": "amorphous In₄₁Sn₃₂Zn₂₇ oxide", "nominal_atomic_percent": {"In": 16.24, "O": 60.4, "Sn": 12.67, "Zn": 10.69}, "how_its_cells_were_made": "The learned potential PET-MAD-S 1.6 cooled 6 melts of about 98 atoms (starting temperature 3500 to 3800 K) at 77 to 85 K/ps, with its pressure corrected to DFT's, to 45% of their starting temperature, and then to 300 K in a few ps. VASP, in r²SCAN+rVV10 without spin, then relaxed each glass's atoms and volume at 0 K. Springs kept the hot anions from pairing. So fast a quench leaves more disorder than a real glass has, and the composition may really crystallise or unmix.", "cell": "Number 5 of 6. One cell's values scatter about the glass's.", "atoms_in_the_cell": {"In": 16, "O": 61, "Sn": 13, "Zn": 11}, "structure": {"method": "A learned potential's quench, last relaxed in r²SCAN+rVV10 by our DFT code.", "cubic_cell_side_angstrom": 10.906, "positions_angstrom": {"In": [[9.04, 4.39, 3.67], [3.36, 7.29, 4.99], [1.14, 4.45, 5.48], [2.2, 9.35, 8.75], [0.27, 6.41, 10.88], [4.69, 0.2, 10.26], [0.46, 9.92, 5.47], [8.87, 7.15, 5.34], [6.91, 2.65, 1.63], [10.15, 1.23, 7.76], [9.96, 3.05, 0.73], [5.39, 7.34, 10.14], [1.12, 10.46, 2.14], [0.35, 7.41, 3.33], [3.38, 10.54, 4.34], [9.78, 9.49, 10.42]], "O": [[4.59, 5.21, 9.42], [9.32, 6.44, 3.29], [8.05, 2.86, 10.79], [1.81, 6.17, 4.35], [0.04, 0.65, 3.59], [10.79, 2.47, 9.71], [9.74, 5.1, 0.98], [1.78, 5.44, 7.47], [7.16, 8.14, 2.08], [9.73, 7.84, 0.73], [7.65, 10.81, 3.62], [8.48, 2.32, 8.02], [2.43, 2.68, 9.01], [3.52, 2.07, 0.17], [0.93, 2.32, 1.28], [6.1, 1.16, 9.09], [8.79, 2.47, 2.62], [9.07, 10.57, 8.8], [10.12, 8.62, 4.52], [1.38, 8.46, 6.82], [3.32, 4.31, 1.91], [9.69, 0.2, 5.98], [4.07, 2.57, 6.91], [9.16, 7.76, 7.47], [0.29, 4.03, 3.53], [8.31, 10.72, 0.45], [1.76, 4.84, 10.42], [4.68, 6.54, 1.02], [6.56, 8.13, 8.48], [7.3, 4.89, 8.18], [6.99, 8.0, 5.31], [5.35, 2.75, 3.04], [0.53, 8.1, 9.41], [1.81, 9.15, 3.66], [5.46, 9.29, 0.22], [4.93, 4.75, 4.55], [7.37, 6.34, 10.52], [2.72, 0.76, 2.73], [6.43, 2.58, 6.06], [1.09, 0.35, 8.43], [4.55, 6.59, 6.54], [5.23, 9.82, 3.04], [0.71, 2.86, 7.0], [1.99, 0.36, 5.74], [2.58, 3.03, 4.66], [5.84, 0.88, 1.13], [4.85, 6.94, 3.59], [2.7, 10.51, 10.52], [3.86, 0.09, 8.0], [4.36, 9.1, 5.56], [10.48, 5.86, 6.03], [5.59, 3.95, 0.58], [7.79, 5.24, 5.38], [3.73, 7.94, 8.83], [1.36, 6.77, 1.68], [10.44, 5.54, 8.97], [0.25, 10.77, 0.36], [6.74, 10.44, 6.65], [7.2, 5.01, 2.42], [9.15, 2.92, 5.24], [4.96, 0.77, 5.11]], "Sn": [[8.27, 6.56, 1.44], [5.55, 1.08, 7.19], [3.65, 4.11, 10.79], [6.85, 10.08, 1.6], [0.19, 6.98, 7.62], [6.27, 9.78, 4.79], [1.57, 1.34, 10.47], [0.89, 4.03, 8.76], [7.92, 3.7, 6.73], [5.11, 5.14, 2.51], [9.14, 1.14, 4.25], [4.62, 2.87, 4.94], [2.42, 1.51, 7.3]], "Zn": [[7.93, 1.16, 9.76], [5.03, 8.38, 7.32], [7.94, 6.64, 8.58], [3.56, 5.97, 8.04], [1.35, 2.29, 3.27], [1.7, 5.05, 2.53], [4.99, 8.11, 2.07], [7.94, 9.39, 7.76], [6.03, 6.2, 5.29], [6.87, 4.39, 10.01], [4.16, 1.71, 1.96]]}}, "density": {"method": "The volume that VASP's r²SCAN+rVV10 gave after the learned potential's quench.", "known_error": "It was 4% from the measured density (root mean square) in 45 oxide glasses and dense films.", "g_per_cm3": 6.5}, "thermal_conductivity": {"method": "Calculated by the harmonic theory of Allen and Feldman, in r²SCAN+rVV10 without spin, by our plane-wave PAW DFT code. That relaxed the cell's atoms again at its volume, to 0.003 eV/Å, and found its force constants by perturbation theory, at 500 eV and Γ. They were interpolated to 4×4×4 wavevectors, with the long-ranged forces of the Born charges. A mode's diffusivity sums its couplings to the others by the heat flux, and we gave that sum's delta function a Gaussian's standard deviation of 1 meV, which is four spacings of the lower half of the modes. The modes have Bose–Einstein statistics, and the structure is frozen at every temperature. Anharmonicity, the long free paths of sound waves, any electrons' heat and a film's interfaces are left out.", "known_error": "It usually reads low, and it failed its check on films. For about 55 bulk oxide glasses at room temperature, it gave a median 0.8 of the measured value, and 0.65 to 1.1 for eight in ten. About a quarter of those were measured as diffusivities, which we multiplied by our own heat capacities. For 19 oxide and nitride films the median was 0.8 too, but that range was 0.5 to 1.6, and it predicted the changes between one laboratory's films no better than assuming none. In–Zn and In–Ga–Zn oxides read 0.45 to 0.75, and no oxide of Hf or Zr could be checked. Other temperatures are nearly unchecked, and the cold values can be much lower still, as Si₃N₄'s was at 100 K.", "at_300_k_w_per_m_k": 0.778, "along_x_y_and_z_at_300_k_w_per_m_k": [0.757, 0.781, 0.797], "by_temperature_w_per_m_k": {"100 K": 0.428, "150 K": 0.567, "200 K": 0.664, "250 K": 0.732, "300 K": 0.778, "400 K": 0.835, "500 K": 0.865, "600 K": 0.883}}, "dielectric_response": {"method": "Perturbation theory in r²SCAN+rVV10 by our DFT code, on a shifted 2×2×2 mesh, with the ions' part from the harmonic modes at Γ. One soft mode can dominate that part in a cell.", "known_error": "These weren't themselves checked against measurements. In 356 oxide cells both constants were a median 2% above those of a method in VASP, whose static constant erred by about 25% against measured oxides. That one was 1.6 to 1.8 times too high for five of nine films with much La or Zr, and only 0.4 to 0.6 of the four highest measured constants, those of Nb₂O₅, SrTa₂O₆, LaLuO₃ and a bismuth borate.", "electronic_dielectric_constant": 4.34, "static_dielectric_constant": 14.4, "mean_born_charges_e": {"In": 3.26, "O": -2.11, "Sn": 4.03, "Zn": 2.18}}, "run_times": ["r²SCAN+rVV10 relaxation, perturbation theory with a field and Allen–Feldman sums in our DFT code (101 atoms): 771 s on 16 vCPUs (AMD EPYC)."]}